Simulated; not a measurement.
{"formula": "MgZnSe2", "space_group": "Pmn2_1", "property": "self-trapping of a carrier as a small polaron", "of": {"carrier": "hole"}, "method": {"name": "r²SCAN+rVV10 supercell at one k-point, searched from several distortions in PBEsol, with the carrier's self-interaction avoided by taking its energy from an orbital of the distorted, neutral cell and its forces from a run with a twentieth of it, and corrected for the cell's size", "program": "VASP 6.6.1, with our DFT code for the permittivities, and pydefect 0.10.1 for the correction", "known_error": "In 34 cases in oxides and halides, of which only three were free holes, it agreed with measurement on whether a carrier traps itself."}, "notes": ["The remaining notes are on the crystal's structure and ground state.", "The gap in r²SCAN+rVV10 is typically 20 to 30% too narrow, by our tests."], "caution": "Some of these results are doubtful; see the notes after them.", "structure": {"cell": {"a": 4.08, "b": 8.203, "c": 5.783}, "sites": [["Mg", "2a", 0, 0.1315, 0], ["Zn", "2a", 0, 0.6188, 0.004], ["Se", "2a", 0, 0.3832, 0.264], ["Se", "2a", 0, 0.8679, 0.2374]], "relaxed_in": "r²SCAN+rVV10", "starting_structure": "a calculated one from the Alexandria database"}, "values": {"trapping_energy_eV": 0.0}, "ground_state": {"method": "r²SCAN+rVV10", "program": "our DFT code", "energy_above_hull_meV_per_atom": 25, "magnetic_order": "none"}, "notes_on_the_results": {"notes": ["The supercell has 48 atoms, and its images lie 10.0 Å apart. In that cell, at one mean-value k-point, away from Γ, VASP relaxed four starting distortions with PBEsol, and then with r²SCAN+rVV10 the two lowest that stayed localised and the likeliest that didn't. In r²SCAN+rVV10, at that k-point, the undistorted cell's highest filled orbital is 81% on Se and 17% on Zn, counting only what lies within spheres about the atoms.", "No self-trapped hole was found. Held on a single Se (one with 1 Mg and 3 Zn neighbours), it costs 0.29 eV more than a free hole at the valence-band top, and is on the verge of spreading out. So the trapping energy is given as 0. A large polaron, wider than the cell, isn't ruled out.", "A starting distortion around a single atom was calculated for Se, and for no other element. The valence-band top is mixed with Zn's 3d levels, which r²SCAN+rVV10 puts too high. That favours a free hole, so a hole that would trap itself may have been missed.", "Another form of this crystal is 1 meV per atom lower, so this one may be unstable to a distortion that this supercell can't hold."]}, "run_times": {"this_property": ["Our DFT code, r²SCAN single point, 2 runs (8 atoms): 10 s (48 k-points) and 13 s (210 k-points) on 4 vCPUs.", "Our DFT code, r²SCAN single point with band energies, 2 runs (8 atoms, 48 k-points): 6 s (bands at 4 k-points) and 13 s (bands at 87 k-points) on 4 vCPUs (AMD EPYC).", "Our DFT code, r²SCAN DFPT Γ-point phonons, permittivity and Born charges with their ground state (8 atoms, 80 k-points, 350-point k-mesh for the density and further k-points of its own for the field's response): 2.2 min on 4 vCPUs (AMD EPYC 9R45).", "pydefect, finite-size charge corrections, 5 runs: 2 to 4 s each on 4 vCPUs (AMD EPYC), summing to 17 s."]}}